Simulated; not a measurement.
{"kind": "a ferroelectric domain wall's energy and its barrier to moving", "material": "HfO₂", "phase": "the polar orthorhombic phase (Pca2₁), with its long axis a, its polar and spacer layers of oxygen stacked along b, and its polar axis c. Its non-polar parent is taken as the cubic fluorite", "condition": "a bulk crystal strained across its polar axis, by −3% along a and 0% along b, with c relaxed, as in a film", "wall": "180° wall on (010), with the tetragonal pattern reversed and the polar layers in register, which is locally Pbca", "domains": "B is A under the operation (a,b,−c) about a cation's site of the cubic fluorite. The tetragonal pattern is the oxygen columns' alternating shift along a.", "route": "As the wall moves, each oxygen stays within its own tetrahedron of cations. A layer at the wall can shear into the monoclinic phase, which may be lower, and isn't counted as a form of this wall.", "method": "Plane-wave PAW DFT at 0 K, with no applied field and no zero-point energy, in our DFT code, whose builds are named with the runs below. The main method is r²SCAN+rVV10, on whose forces the structures were relaxed. The periodic cell has 132 sites and two walls, and is 55 Å long. Its first two vectors are the single domain's, and its third was free, under that domain's own stress, so that the energies are enthalpies. The two domains were joined at a plane and relaxed, from 1 start. The learned potential PET-MAD then relaxed 15 shaken or shifted copies of one wall, and found no other low form that passed our tests, which bar a sheared one. The step is a climbing elastic band of 9 images, on which one wall moves by 5.02 Å to its next like place, everywhere at once. PET-MAD relaxed 4 starting paths, and DFT 2 of them, with steps that the potential proposed. The barrier counts from the wall's own form, and a band can pass a monoclinic layer that lies lower than its images show. For those starts and steps, a rough term for long-range electric fields was added to the potential. All that was done again in r²SCAN and PBEsol, each from its own relaxed crystal. The values in LDA and HSE06 are single points on the main method's structures, stretched to each one's own lattice, which tend to agree better than separate relaxations would. Our DFT code's energies are on a 4×4×1 k-mesh through Γ, where the relaxations had it shifted, at a cutoff of 540 eV (510 in HSE06). Its search for lower electronic states was on for each of those points, which were closed shells, without spin. A real wall moves far more easily, by small nuclei and with the help of heat.", "numerical_checks": "In a few early wurtzites and PbTiO₃, VASP's wall energies and barriers on the same structures lay within 3% of these. In 19 walls a search three times as wide changed no energy by over 0.1%, and lowered no barrier by over 3.4 mJ/m² (7%). In short cells of 17 wurtzites and PbTiO₃ the RPA's wall energies lay 3 to 14% over r²SCAN's, and its barriers within 9%. In AgI, CuI and CuBr its energies were 25 to 290% higher, and its barriers up to 41%. In nine fluorites its energies lay within 3%, but for the Pbca wall's, which were about 10 mJ/m² (35 to 71%) lower, and its barriers were up to 54% higher. In longer cells GaN's values moved by under 1%, and the energy and barrier of PbTiO₃'s 90° wall by 1.5 and 11%.", "series": ["The 180° wall on (010), with the tetragonal pattern reversed and the polar layers in register, which is locally Pbca, moving so that each oxygen stays within its own tetrahedron of cations, in bulk HfO₂ that is strained across its polar axis, changing the strain along a"], "lab_check": "No measured wall energy, barrier or binding energy was found for HfO₂ or ZrO₂, so these values are unchecked. Of the first twelve 180° walls calculated in Hf₀.₅Zr₀.₅O₂, the main method's lowest is the one that is locally Pbca, which is the one that has been imaged (PMC8814215). That is a weak test, since earlier calculations agree. A preprint's line scans find more La at two of HfO₂'s walls than in the domains (arXiv:2603.15041), and our mark, set beforehand, was that La paired with a vacancy binds by over 0.05 eV at more than half of the walls. It does so at four of the six that were calculated, one of them by only 0.07 eV, and the other two give no binding, since the vacancy hops. That too is weak, as it tests only a sign, and our rule for telling a hop was settled after those runs.", "wall_energy_mJ_per_m2": {"r²SCAN+rVV10": -59.7, "r²SCAN": -52.4, "PBEsol": -50.2, "LDA": -53.6, "HSE06": -46.8}, "barrier_to_one_step_mJ_per_m2": {"r²SCAN+rVV10": 471.9, "r²SCAN": 462.0, "PBEsol": 427.7, "LDA": 433.2, "HSE06": 426.9}, "agreement": "The methods agree on the sign of the wall's energy, and span 22% of the largest value. The methods agree on the sign of the barrier, and span 10% of the largest value.", "frame": "The wall lies in the xy plane, with the domain A above it and B below, and a step moves it upwards, so that B grows. From the non-polar parent, A's cations are shifted against its anions towards +x, and B's towards −x, and at a 90° wall both towards +z as well. A row is a line of atoms along x.", "in_r²SCAN+rVV10": {"single_domain": {"lattice_Å": {"a": 5.074, "b": 5.018, "c": 5.092}, "tensile_stress_GPa": {"a": -12.3, "b": -4.1, "c": 0.0}, "change_of_polarisation_as_the_wall_passes_by_Berry_phases_µC_per_cm2": 116.4}, "expansion_across_the_wall_pm": -2, "offset_of_A's_cation_lattice_from_B's_along_x_and_y_pm": [-7, 0], "rows_across_the_wall": {"columns": "element, height above the wall (Å), shift along x (Å) from the middle of its four cations in the cubic parent", "rows": ["O -7.5 0.580", "O -7.5 0.581", "O -5.0 0.007", "O -5.0 0.005", "O -2.5 0.599", "O -2.5 0.608", "O 0.0 0.015", "O 0.0 -0.015", "O 2.5 -0.607", "O 2.5 -0.599", "O 5.0 -0.006", "O 5.0 -0.007", "O 7.5 -0.580", "O 7.5 -0.578"]}, "bonds_and_charges": {"about": "An ion's neighbours are the counter-ions within 1.27 times the mean of its three shortest bonds.", "in_a_domain": {"O": {"least_and_most_Bader_charge": [-1.37, -1.36]}, "Hf": {"ions_by_number_of_neighbours": {"7": 4}, "shortest_mean_longest_bond_Å": [2.023, 2.129, 2.211], "least_and_most_Bader_charge": [2.73, 2.73]}}, "within_2.9_Å_of_the_wall": {"O": {"least_and_most_Bader_charge": [-1.37, -1.36]}, "Hf": {"ions_by_number_of_neighbours": {"7": 4}, "shortest_mean_longest_bond_Å": [2.023, 2.127, 2.201], "least_and_most_Bader_charge": [2.73, 2.73]}}, "the_same_at_the_top_of_the_step": {"Hf": {"ions_by_number_of_neighbours": {"7": 4, "8": 2}, "shortest_mean_longest_bond_Å": [2.012, 2.154, 2.342], "least_and_most_Bader_charge": [2.72, 2.76]}, "O": {"least_and_most_Bader_charge": [-1.38, -1.34]}}}, "step": {"wall's_area_in_the_cell_Å2": 25.8, "images'_energies_meV": [0, 57, 415, 761, 565, -6, 571, 761, 439, 60, 0], "share_of_the_step's_dipole_by_formal_charges": [0.0, 0.03, 0.13, 0.29, 0.45, 0.5, 0.55, 0.7, 0.86, 0.97, 1.0], "furthest_move": "O, by 1.76 Å", "order": "The cell's 2 moving rows go one after another.", "field_that_would_tilt_every_image_below_the_start_to_first_order_MV_per_cm": 33.0}}, "in_r²SCAN": {"lattice_Å": {"a": 5.089, "b": 5.03, "c": 5.105}, "tensile_stress_GPa": {"a": -12.0, "b": -3.9, "c": 0.0}, "change_of_polarisation_as_the_wall_passes_by_Berry_phases_µC_per_cm2": 113.8}, "in_PBEsol": {"lattice_Å": {"a": 5.071, "b": 5.018, "c": 5.092}, "tensile_stress_GPa": {"a": -11.7, "b": -3.9, "c": 0.0}, "change_of_polarisation_as_the_wall_passes_by_Berry_phases_µC_per_cm2": 117.0}, "band_edges": {"about": "On the k-mesh, with the potentials lined up in the middles of the domains.", "r²SCAN+rVV10": {"gap_of_a_single_domain_eV": 4.927, "gap_of_the_cell_with_walls_eV": 4.844, "shifts_of_its_valence_and_conduction_edges_eV": [-0.02, -0.1]}, "HSE06": {"gap_of_a_single_domain_eV": 6.069, "gap_of_the_cell_with_walls_eV": 5.986, "shifts_of_its_valence_and_conduction_edges_eV": [-0.02, -0.1]}}, "structure_in_r²SCAN+rVV10": {"about": "The atoms within 5.5 Å of the plane where the domains were joined, in Å.", "cell": [[5.092, 0.0, 0.0], [0.0, 5.074, 0.0], [0.0, 0.001, 55.146]], "atoms": ["O 1.318 1.318 -4.791", "O 3.864 1.219 -4.791", "O 1.316 3.857 -5.222", "O 3.863 3.754 -5.221", "Hf 0.040 2.701 -3.842", "Hf 2.586 -0.164 -3.842", "O 1.906 0.635 -2.106", "O 4.451 1.902 -2.106", "O 1.914 3.175 -2.891", "O 4.460 4.436 -2.891", "Hf 0.026 0.168 -1.156", "Hf 2.572 2.368 -1.155", "O 1.290 1.323 0.228", "O 3.836 1.213 0.228", "O 1.261 3.750 -0.228", "O 3.807 3.860 -0.228", "Hf -0.022 2.705 1.156", "Hf 2.524 -0.169 1.155", "O 0.637 1.898 2.890", "O 3.183 0.638 2.890", "O 0.645 4.438 2.106", "O 3.192 3.172 2.106", "Hf -0.036 0.163 3.842", "Hf 2.510 2.373 3.842", "O 1.233 1.216 5.221", "O 3.780 1.320 5.220", "O 1.233 3.756 4.790", "O 3.779 3.855 4.790"]}, "run_times": ["r²SCAN+rVV10 relaxation of the unit cell in our DFT code, with starts or steps proposed by the learned potential PET-MAD, and its Berry phases, 2 runs (12 atoms): 73 to 250 s each on 8 vCPUs (AMD EPYC, Intel Xeon).", "r²SCAN+rVV10 relaxations and elastic bands of a clean wall in our DFT code, with starts or steps proposed by the learned potential PET-MAD and a rough term for long-range fields, 2 runs (132 atoms): 9,972 to 24,166 s each on 16 vCPUs (AMD EPYC, Intel Xeon).", "r²SCAN+rVV10 single points in our DFT code, with a search for lower electronic states (132 atoms): 1,843 s on 16 vCPUs (AMD EPYC).", "LDA relaxation of the unit cell in our DFT code, with starts or steps proposed by the learned potential PET-MAD, and its Berry phases, 2 runs (12 atoms): 55 to 167 s each on 8 vCPUs (AMD EPYC, Intel Xeon).", "LDA single points in our DFT code, with a search for lower electronic states (132 atoms): 434 s on 16 vCPUs (AMD EPYC).", "HSE06 relaxation of the unit cell in our DFT code, with starts or steps proposed by the learned potential PET-MAD, 2 runs (12 atoms): 63 to 138 s each on 8 vCPUs (AMD EPYC, Intel Xeon).", "HSE06 single points in our DFT code, with a search for lower electronic states (132 atoms): 5,247 s on 32 vCPUs (AMD EPYC).", "r²SCAN relaxation of the unit cell in our DFT code, with starts or steps proposed by the learned potential PET-MAD, and its Berry phases, 2 runs (12 atoms): 61 to 193 s each on 8 vCPUs (AMD EPYC, Intel Xeon).", "r²SCAN relaxations and elastic bands of a clean wall in our DFT code, with starts or steps proposed by the learned potential PET-MAD and a rough term for long-range fields, 2 runs (132 atoms): 15,761 to 20,437 s each on 16 vCPUs (AMD EPYC, Intel Xeon).", "r²SCAN single points in our DFT code, with a search for lower electronic states (132 atoms): 1,787 s on 16 vCPUs (AMD EPYC).", "PBEsol relaxation of the unit cell in our DFT code, with starts or steps proposed by the learned potential PET-MAD, and its Berry phases, 2 runs (12 atoms): 63 to 223 s each on 8 vCPUs (AMD EPYC, Intel Xeon).", "PBEsol relaxations and elastic bands of a clean wall in our DFT code, with starts or steps proposed by the learned potential PET-MAD and a rough term for long-range fields, 2 runs (132 atoms): 11,229 to 36,344 s each on 16 vCPUs (AMD EPYC, Intel Xeon Platinum 8375C).", "PBEsol single points in our DFT code, with a search for lower electronic states (132 atoms): 430 s on 16 vCPUs (AMD EPYC)."]}